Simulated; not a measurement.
{"formula": "RbNi(CO3)2", "space_group": "C2/c", "property": "relaxed structure and formation energy", "method": {"name": "r²SCAN+U (U = 2.4 eV on Ni)", "program": "dft", "known_error": "On oxides and halides with a U in our tests, it missed measured formation enthalpies by 0.03 eV per atom and volumes by 1% on average. Its competing phases and elements may have used any of our builds. Put on one zero, their energies agreed within 0.13 meV per atom in nine of ten, but about one magnetic run in fifty ended in another state."}, "notes": ["A learned potential took the relaxation's first steps, and DFT finished it. No distortion of lower symmetry was looked for, except any that an order of spins or orbitals brings, so the crystal may be unstable against one.", "The hull is built from a list of measured and predicted phases of these elements, in the same method. Most of those were relaxed by a learned potential and then loosely by DFT, which in a few left the potential's cell as it was.", "The energies of the metals with a U, and of O₂, F₂ and Cl₂, each have a shift that is fitted to measured formation enthalpies.", "The states at the Fermi level are averaged over about 0.1 eV.", "A label such as O1 counts that element's sites, in the structure's order.", "The formation energy is relative to bcc Rb, Ni's fitted energy, graphite and O₂'s fitted energy.", "Our list of phases has no other structure of this formula, so none was compared.", "r²SCAN+U can choose the wrong magnetic order, or give one to a crystal that really has none."], "caution": "Some of these results are doubtful; see the notes after them.", "values": {"formation_energy_eV_per_atom": -1.492, "energy_above_hull_meV_per_atom": 88, "band_gap_eV": 0.0, "states_at_fermi_level_per_eV_per_atom": 0.46, "unenhanced_sommerfeld_coefficient_mJ_per_K2_per_mol_of_atoms": 1.08, "density_g_per_cm3": 3.48, "volume_Å3_per_atom": 12.59, "magnetic_order": "antiferromagnetic", "kind_of_order_is_decided_in_this_method": false, "net_moment_μB_per_formula_unit": 0.0, "dimensions_of_bonding": 3, "is_polar": false, "nearest_neighbours_Å": {"C–O": 1.27, "Ni–O": 2.0, "Rb–O": 2.76}, "neighbours": {"Rb": "12 O at 2.76 to 3.52 Å and 4 C (2 at 3.11 and 2 at 3.26 Å) [2 more C at 3.69 Å]", "Ni": "6 O (2 at 2.00, 2 at 2.02 and 2 at 2.13 Å) [NiO₆ octahedron, angles 81 to 98°]", "C": "3 O (1 at 1.27 and 2 at 1.28 Å) and 1 Rb at 3.11 Å", "O1": "1 C at 1.27 Å, 1 Ni at 2.00 Å (C–O–Ni 132°) and 1 Rb at 2.76 Å", "O2": "1 C at 1.28 Å, 1 Ni at 2.13 Å (C–O–Ni 149°) and 2 Rb at 2.91 and 3.12 Å", "O3": "1 C at 1.28 Å, 1 Ni at 2.02 Å (C–O–Ni 133°) and 2 Rb at 2.85 and 3.44 Å"}, "shortest_distances_of_other_pairs_Å": {"Rb–Rb": 3.94}, "lowest_mixture_of_other_formulas": [{"formula": "NiCO3", "space_group": "R-3c", "share_of_atoms": 0.5, "formation_energy_eV_per_atom": -1.506, "structure_is_from": "the Materials Project"}, {"formula": "Rb2C2O5", "space_group": "P2_1", "share_of_atoms": 0.45, "formation_energy_eV_per_atom": -1.837, "structure_is_from": "our own calculations"}, {"formula": "O2", "share_of_atoms": 0.05}], "energy_above_that_mixture_meV_per_atom": 88}, "structure": {"cell": {"a": 8.431, "b": 9.283, "c": 6.935, "beta": 111.89}, "sites": [["Rb", "4e", 0, 0.1011, 0.25], ["Ni", "4e", 0, 0.6546, 0.25], ["C", "8f", 0.1995, 0.3924, 0.2041], ["O", "8f", 0.0705, 0.3404, 0.0586], ["O", "8f", 0.1573, 0.1732, 0.7235], ["O", "8f", 0.1911, 0.4878, 0.7923]], "relaxed_in": "r²SCAN+U (U = 2.4 eV on Ni)", "before_relaxation": {"source": "a calculated one from the Alexandria database", "space_group": "C2/c", "cell": {"a": 8.671, "b": 9.563, "c": 7.029, "beta": 111.28}, "sites": [["Rb", "4e", 0, 0.1036, 0.25], ["Ni", "4e", 0, 0.6609, 0.25], ["C", "8f", 0.2034, 0.3936, 0.1997], ["O", "8f", 0.0817, 0.3336, 0.058], ["O", "8f", 0.1568, 0.1698, 0.7205], ["O", "8f", 0.1862, 0.485, 0.7679]]}}, "notes_on_the_results": {"notes": ["Through its 6 O, Ni shares corners with 6 C. Through its 3 O, C shares corners with 3 Ni. That count leaves out Rb.", "The magnetic order is undecided, since the lowest states are too close to rank with confidence.", "Occupations of the d shells' natural orbitals, out of 1 for each spin, with U = 2.4 eV on Ni: Ni, majority 1.00 × 3, 0.98, 0.95 and minority 1.00, 0.99, 0.98, 0.14, 0.13.", "The electrons with a U may settle in several states, and this is the lowest that a search found in this cell.", "The crystal comes out as a metal with its U, which suits insulators: a U favours moments, and an order of charges or orbitals that would open a gap can be missed."]}, "run_times": {"relaxation_and_ground_state": ["The learned potential PET-OMat, first guess at the structure, which DFT may not use (20 atoms): 12 s on 4 vCPUs (AMD EPYC).", "r²SCAN+U single point, 4 runs (20 atoms, spin-polarised): from 31 s (45 k-points) to 41 s (3×3×3 k-mesh, light settings) on 4 vCPUs (Intel Xeon), summing to 2.3 min.", "r²SCAN+U single point, 17 runs: from 6 s (20 atoms, 120 k-points, light settings) to 83 s (40 atoms, 168 k-points, spin-polarised) on 16 vCPUs, summing to 9.9 min.", "r²SCAN+U search for the lowest filling of the orbitals, 2 runs (20 atoms, 12 k-points, spin-polarised, light settings): 44 s to 2.0 min each on 4 vCPUs (Intel Xeon).", "r²SCAN+U relaxation, 5 runs: from 29 s (20 atoms, 160 k-points, 10 steps) to 74 s (40 atoms, 80 k-points, spin-polarised, 8 steps) on 16 vCPUs, summing to 4.3 min.", "r²SCAN+U single point with band energies (20 atoms, 336 k-points, bands at 259 k-points, spin-polarised): 1.7 min on 16 vCPUs (Intel Xeon).", "Together these used 4.6 vCPU-hours."]}}